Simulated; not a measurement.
{"formula": "Ca2YGaTe5", "space_group": "Cmc2_1", "property": "surface energy and band edges", "of": {"face": "(0 2 1)", "terminations": ["Te, with half a plane of Ca at 0.19 Å and Te at 1.04 Å beneath it as cut", "half a plane of Ca, with Te at 1.12 Å beneath it as cut"]}, "method": {"name": "r²SCAN+rVV10 on a slab", "program": "dft"}, "notes": ["The cut isn't flat, but goes round some atoms.", "The cut breaks 8.5 Ca–Te (3.24 to 3.59 Å) and 1.4 Y–Te (3.02 Å) bonds per nm², besides 2.8 Ca–Te (3.77 Å) contacts, for the two new faces together.", "The slab's two sides differ, so its energy and stress are their means, and any pair of numbers is in the order of the terminations.", "The slab is bare and stoichiometric. A learned potential (PET-OMat) chose its cut.", "The values leave out spin–orbit coupling.", "The remaining notes are on the crystal's structure and ground state.", "Without spin–orbit coupling, a narrow gap in r²SCAN+rVV10 of a compound of Sb, Te, Hg or Tl can be too wide as well as too narrow.", "With spin–orbit coupling a gap in r²SCAN+rVV10 is usually too narrow, so it needn't be nearer the real one than the gap without."], "caution": "Some of these results are doubtful; see the notes after them.", "values": {"mean_surface_energy_J_per_m2": null, "ionisation_energy_eV": null, "electron_affinity_eV": null}, "structure": {"cell": {"a": 4.25, "b": 19.561, "c": 13.412}, "sites": [["Ca", "4a", 0, 0.1188, 0], ["Ca", "4a", 0, 0.1238, 0.3533], ["Y", "4a", 0, 0.2031, 0.6539], ["Ga", "4a", 0, 0.4416, 0.2454], ["Te", "4a", 0, 0.0417, 0.6297], ["Te", "4a", 0, 0.2933, 0.9949], ["Te", "4a", 0, 0.3151, 0.32], ["Te", "4a", 0, 0.3569, 0.6736], ["Te", "4a", 0, 0.4964, 0.9129]], "relaxed_in": "r²SCAN+rVV10", "starting_structure": "a calculated one from the Alexandria database", "slab": {"atoms": 54, "thickness_A": 23.7, "surface_cell": {"a": 4.25, "b": 16.73, "gamma": 82.7}}}, "ground_state": {"method": "r²SCAN+rVV10", "program": "dft", "energy_above_hull_meV_per_atom": 52, "magnetic_order": "none"}, "notes_on_the_results": {"notes": ["As cut, the slab has an electric field inside, from a polar cut or from charge that passes between its sides, and it wasn't relaxed. Another termination of this face needn't have one. Such a field tilts a slab's levels, and makes its energy depend on its thickness. So its figures are unreliable, and none is given as a value."], "on_the_method": {"known_error": "None applies, since it gives no value."}}, "run_times": {"this_property": ["The learned potential PET-OMat, first guess at the structure, which DFT may not use (18 atoms): 9 s on 4 vCPUs (AMD EPYC).", "The learned potential PET-OMat, screening and relaxations of candidate slabs, 5 runs (at most 128 atoms): from 45 s (1 face) to 6.9 min (15 faces) on 16 vCPUs, summing to 12 min.", "r²SCAN+rVV10 relaxation in a fixed cell, 6 runs (cell with vacuum): from 74 s (90 atoms, 2 k-points, 6 steps) to 17 min (144 atoms, 4 k-points, 9 steps) on 16 vCPUs, summing to 34 min.", "r²SCAN+rVV10 single point, 25 runs: from 19 s (18 atoms, 96 k-points) to 19 min (108 atoms, 18 k-points, cell with vacuum) on 16 vCPUs, summing to 1.7 h.", "r²SCAN+rVV10 single point, 3 runs (18 atoms): from 56 s (20 k-points) to 76 s (40 k-points) on 4 vCPUs (Intel Xeon), summing to 3.4 min.", "r²SCAN+rVV10 single point with band energies, 3 runs (cell with vacuum): from 7.7 min (54 atoms, 21 k-points, bands at 21 k-points) to 21 min (144 atoms, 6 k-points, bands at 9 k-points) on 16 vCPUs, summing to 40 min.", "r²SCAN+rVV10 single point with band energies, 2 runs (18 atoms, bands at 1 k-point): 49 s (20 k-points) and 72 s (40 k-points) on 4 vCPUs (Intel Xeon).", "HSE06 single point with band energies (18 atoms, 24 k-points, bands at 1 k-point): 35 s on 32 vCPUs (Intel Xeon).", "HSE06 single point, 2 runs (cell with vacuum): 5.0 min (36 atoms, 8 k-points) and 7.8 min (90 atoms, 2 k-points) on 16 vCPUs (Intel Xeon).", "Together these used 55 vCPU-hours.", "These runs were for 9 cuts of its faces together."]}}